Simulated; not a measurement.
{"formula": "Y2Rh2Ag", "space_group": "P4/mbm", "property": "plasma frequency and Fermi velocity", "method": {"name": "r²SCAN", "program": "The DFT code and BoltzTraP2 26.3.1", "known_error": "In our tests on 28 metals, its plasma frequencies missed the measured ones by 13% in the median and were mostly too high, most of all in the magnets Fe and FeSn, at 1.7 and 2.6 times the measured."}, "notes": ["BoltzTraP2 interpolated the bands from 4459 irreducible k-points. The sums over the Fermi surface are at 300 K, without spin–orbit coupling. The plasma frequency is Drude's, unscreened. All electrons are taken to have one mean free path λ, which isn't calculated. Correlations that make electrons heavier are left out."], "structure": {"cell": {"a": 7.364, "c": 3.744}, "sites": [["Y", "4g", 0.1694, 0.6694, 0], ["Rh", "4h", 0.3665, 0.8665, 0.5], ["Ag", "2b", 0, 0, 0.5]], "relaxed_in": "r²SCAN", "starting_structure": "a calculated one from the Alexandria database"}, "values": {"plasma_frequency_eV": 3.61, "rms_fermi_velocity_1e5_m_per_s": 4.37, "resistivity_times_mean_free_path_1e-16_ohm_m2": 17.4, "lowest_plasma_frequency_eV": 3.46, "highest_plasma_frequency_eV": 3.89, "resistivity_times_mean_free_path_along_best_axis_1e-16_ohm_m2": 16.1, "resistivity_times_mean_free_path_along_worst_axis_1e-16_ohm_m2": 18.2}, "ground_state": {"method": "r²SCAN", "program": "dft", "energy_above_hull_meV_per_atom": 42, "magnetic_order": "none"}, "notes_on_the_results": {"notes": ["The plasma frequency is 3.46 eV in the ab plane and 3.89 along c, with a root mean square of 3.61. On their own k-mesh, these sums have 0.53 states per eV and atom at the Fermi level.", "The resistivity times λ is 18.2 × 10⁻¹⁶ Ω m² in the ab plane and 16.1 along c, with a harmonic mean of 17.4."]}, "run_times": {"this_property": ["r²SCAN single point with band energies (10 atoms, 216 k-points, bands at 48 k-points): 18 s on 4 vCPUs (AMD EPYC).", "r²SCAN single point with band energies, 15 runs (10 atoms, 216 k-points): from 11 s (bands at 117 k-points) to 29 s (bands at 892 k-points) on 16 vCPUs (AMD EPYC), summing to 5.5 min.", "BoltzTraP2, band interpolation and Boltzmann transport, 5 runs (10 atoms, 7 bands): from 5 s (48 irreducible k-points) to 24 s (1,700 irreducible k-points) on 4 vCPUs (AMD EPYC), summing to 46 s.", "BoltzTraP2, band interpolation and Boltzmann transport (10 atoms, 7 bands, 4,459 irreducible k-points): 1.8 min on 32 vCPUs (AMD EPYC).", "Together these used 2.5 vCPU-hours."]}}